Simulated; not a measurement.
{"formula": "CaNi5Ga7", "space_group": "Imm2", "property": "relaxed structure and formation energy", "method": {"name": "r²SCAN", "program": "dft", "known_error": "On alloys and other crystals with few anions or none in our tests, it missed measured formation enthalpies by 0.05 eV per atom and volumes by 1.5% on average. Its competing phases and elements may have used any of our builds. Put on one zero, their energies agreed within 0.13 meV per atom in nine of ten, but about one magnetic run in fifty ended in another state."}, "notes": ["A learned potential took the relaxation's first steps, and DFT finished it. No distortion of lower symmetry was looked for, except any that an order of spins or orbitals brings, so the crystal may be unstable against one.", "The hull is built from a list of measured and predicted phases of these elements, in the same method. Most of those were relaxed by a learned potential and then loosely by DFT, which in a few left the potential's cell as it was.", "In our tests the cohesive energies of 22 transition metals missed by 0.4 eV per atom on average, and a compound carries its elements' errors in proportion.", "The states at the Fermi level are averaged over about 0.1 eV.", "A label such as Ni1 counts that element's sites, in the structure's order.", "The formation energy is relative to fcc Ca, ferromagnetic fcc Ni and α-Ga.", "Our list of phases has no other structure of this formula, so none was compared."], "structure": {"cell": {"a": 5.036, "b": 8.581, "c": 8.35}, "sites": [["Ca", "2a", 0, 0, 0], ["Ni", "2b", 0, 0.5, 0.2682], ["Ni", "8e", 0.2461, 0.2591, 0.7523], ["Ga", "2a", 0, 0, 0.3536], ["Ga", "2a", 0, 0, 0.6622], ["Ga", "2b", 0, 0.5, 0.7373], ["Ga", "4d", 0, 0.2975, 0.4908], ["Ga", "4d", 0, 0.3428, 0.02]], "relaxed_in": "r²SCAN", "before_relaxation": {"source": "a calculated one from the Alexandria database", "space_group": "Imm2", "cell": {"a": 5.114, "b": 8.689, "c": 8.439}, "sites": [["Ca", "2a", 0, 0, 0], ["Ni", "2b", 0, 0.5, 0.2668], ["Ni", "8e", 0.246, 0.2596, 0.751], ["Ga", "2a", 0, 0, 0.3539], ["Ga", "2a", 0, 0, 0.6618], ["Ga", "2b", 0, 0.5, 0.7363], ["Ga", "4d", 0, 0.2995, 0.489], ["Ga", "4d", 0, 0.3422, 0.0186]]}}, "values": {"formation_energy_eV_per_atom": -0.404, "energy_above_hull_meV_per_atom": 59, "cohesive_energy_eV_per_atom": 3.88, "band_gap_eV": 0.0, "states_at_fermi_level_per_eV_per_atom": 0.49, "unenhanced_sommerfeld_coefficient_mJ_per_K2_per_mol_of_atoms": 1.16, "density_g_per_cm3": 7.56, "volume_Å3_per_atom": 13.88, "magnetic_order": "none", "dimensions_of_bonding": 3, "is_polar": true, "nearest_neighbours_Å": {"Ni–Ga": 2.41, "Ga–Ga": 2.58, "Ca–Ga": 2.82}, "neighbours": {"Ca": "10 Ga at 2.82 to 3.20 Å and 10 Ni (2 at 3.18, 4 at 3.22 and 4 at 3.28 Å)", "Ni1": "6 Ga (2 at 2.47, 2 at 2.54 and 2 at 2.67 Å), 4 Ni at 2.57 Å and 2 Ca at 3.18 Å [distorted icosahedron]", "Ni2": "7 Ga at 2.41 to 2.65 Å, 3 Ni (1 at 2.48, 1 at 2.56 and 1 at 2.57 Å) and 2 Ca at 3.22 and 3.28 Å [icosahedron]", "Ga1": "4 Ni at 2.57 Å, 9 Ga (5 at 2.58 to 2.80 and 4 at 3.18 Å) and 1 Ca at 2.95 Å", "Ga2": "7 Ga (1 at 2.58, 2 at 2.93 and 4 at 3.09 Å), 6 Ni (4 at 2.65 and 2 at 2.67 Å) and 1 Ca at 2.82 Å", "Ga3": "4 Ni at 2.41 Å, 6 Ga (2 at 2.69, 2 at 2.70 and 2 at 2.72 Å) and 2 Ca at 3.20 Å [distorted icosahedron]", "Ga4": "5 Ni (2 at 2.42, 2 at 2.53 and 1 at 2.54 Å), 5 Ga (1 at 2.69, 3 at 2.80 and 1 at 2.93 Å) and 2 Ca at 3.06 Å", "Ga5": "5 Ni (1 at 2.47, 2 at 2.48 and 2 at 2.65 Å), 8 Ga at 2.70 to 3.18 Å and 1 Ca at 2.95 Å"}, "lowest_mixture_of_other_formulas": [{"formula": "CaNi2Ga3", "space_group": "Cmcm", "share_of_atoms": 0.462, "formation_energy_eV_per_atom": -0.514, "structure_is_from": "the Materials Project"}, {"formula": "Ni2Ga3", "space_group": "P-3m1", "share_of_atoms": 0.385, "formation_energy_eV_per_atom": -0.426, "structure_is_from": "the Materials Project"}, {"formula": "NiGa", "space_group": "P6/mmm", "share_of_atoms": 0.154, "formation_energy_eV_per_atom": -0.402, "structure_is_by_analogy": true}], "energy_above_that_mixture_meV_per_atom": 59}, "notes_on_the_results": {"notes": ["The NiGa in the mixture lies 41 meV per atom below a measured form, which is in space group Pm-3m (COD 1523760).", "The relaxed crystal is itself among the listed phases, one from Alexandria.", "No lower state came from starting with parallel or opposed spins."]}, "run_times": {"relaxation_and_ground_state": ["The learned potential PET-OMat, first guess at the structure, which DFT may not use (13 atoms): 12 s on 4 vCPUs (AMD EPYC).", "r²SCAN single point, 7 runs (13 atoms): from 20 s (180 k-points, light settings) to 43 s (180 k-points, spin-polarised, light settings) on 4 vCPUs (AMD EPYC), summing to 3.8 min.", "r²SCAN single point, 5 runs: from 16 s (13 atoms, 500 k-points) to 26 s (26 atoms, 90 k-points, spin-polarised, light settings) on 16 vCPUs (AMD EPYC), summing to 1.8 min.", "r²SCAN relaxation, 2 runs (13 atoms): 19 s (256 k-points, 6 steps) and 29 s (500 k-points, 4 steps) on 16 vCPUs (AMD EPYC).", "r²SCAN single point with band energies (13 atoms, 256 k-points, bands at 228 k-points): 30 s on 16 vCPUs (AMD EPYC).", "Together these used 66 vCPU-minutes."]}}